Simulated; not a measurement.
{"formula": "Sc2Cu4Zn5", "space_group": "Fmmm", "property": "optical response and colour of a metal", "method": {"name": "r²SCAN", "program": "dft", "known_error": "In our tests on 21 metals, its reflectance near 633 nm missed the measured one by 4 percentage points in the median, but by 19 to 28 in copper, TiN and AuAl₂, and in an earlier test by 38 in VN."}, "notes": ["The spectrum is that of independent particles, without local fields or spin–orbit coupling. The free electrons' damping isn't calculated, but taken as 0.1 eV. The transitions between bands are smeared by 0.1 eV, and their lifetimes, which would smooth peaks and dips, are left out.", "A reflectance is a flat surface's at normal incidence, and the colour is that of its mirror reflection in daylight. They and ε are means over polarisations. The film is free-standing and has that mean ε, and the sunlight is AM1.5G. The sphere is far smaller than the wavelength, and a value for a range is a mean over photon energy.", "r²SCAN puts the filled d bands of Cu too high, so any transitions from them begin too low, in a true metal by some tenths of an eV.", "The lowest plasmon is taken as the first energy at which ε₁ rises through zero with an ε₂ under 2, or under 5 if that zero is sharp. The strongest peak of energy loss can lie far higher. Over 8 eV ε₁ often grazes zero, so the plasmon can be many eV wide, and another zero could have counted. Its energy hasn't been tested against measurement."], "values": {"unscreened_plasma_energy_of_free_electrons_eV": 3.37, "least_unscreened_plasma_energy_over_polarisations_eV": 3.11, "polarisation_of_plasmon_and_onset": "along b", "lowest_plasmon_eV": 12.37, "interband_onset_eV": null, "reflectance_percent": {"450 nm": 48, "550 nm": 60, "633 nm": 65, "650 nm": 66}, "permittivity_at_633_nm": {"ε1": -10, "ε2": 19}, "interband_ε2": {"0.5 eV": 118, "0.75 eV": 66, "1 eV": 42, "1.25 eV": 35, "1.5 eV": 36, "2 eV": 18, "3 eV": 11, "5 eV": 7.0}, "plasmonic_quality_−ε1/ε2_at_633_nm": 0.55, "colour_CIELAB": {"L*": 82, "a*": 0, "b*": 10, "C*": 10}, "sunlight_absorbed_by_an_opaque_piece_percent": 36, "daylight_through_a_10_nm_film_percent": 28, "width_of_hyperbolic_range_eV": 0.0, "absorption_of_a_small_sphere_in_water_um2_per_um3": {"400 to 700 nm": 20, "700 to 1350 nm": 4.1}, "mean_interband_ε2_from_800_to_2500_nm": 54}, "structure": {"cell": {"a": 5.013, "b": 8.299, "c": 16.14}, "sites": [["Sc", "8i", 0, 0, 0.3758], ["Cu", "16m", 0, 0.1589, 0.1294], ["Zn", "4a", 0, 0, 0], ["Zn", "8e", 0.25, 0.25, 0], ["Zn", "8f", 0.25, 0.25, 0.25]], "relaxed_in": "r²SCAN", "starting_structure": "a calculated one from the Alexandria database"}, "ground_state": {"method": "r²SCAN", "program": "dft", "energy_above_hull_meV_per_atom": 66, "magnetic_order": "none"}, "notes_on_the_results": {"notes": ["The free electrons' plasma energy is 3.37 eV (3.4 along a, 3.6 along b and 3.1 along c). The plasmon is given for light polarised along b, where the crystal conducts best. That polarisation's ε₁ first rises through zero at 3.26 eV, but with an ε₂ of 9.2 that is too damped to count as a plasmon. The lowest zero that is sharp, or has little loss, is the plasmon at 12.37 eV.", "For light polarised along b, the ε₂ of the transitions between bands is already over 1 at 0.3 eV, the lowest energy that is looked at, so no onset is given. A clear window, in which it stays under 1 just above the plasmon, is looked for only where the plasmon lies under 5 eV.", "At 633 nm, by axis, ε is −9.2 + 24i along a, −6.8 + 16i along b and −15 + 17i along c. Depending on the polarisation, it reflects 64% along a, 60% along b and 71% along c, a contrast of 11 points.", "The absorption of a small sphere of it in water has no strong, clear peak between 0.5 and 5 eV, but rises to 73 μm² per μm³ by 5 eV. The sphere's plasmon needs ε₁ near −3.5 and a small ε₂.", "From 3.27 eV to 4.07 eV, ε₁ is negative for one polarisation and positive for another, and that is the widest of several such stretches. But to count as hyperbolic it has to be larger in size than ε₂ in both, and no such range is 0.05 eV wide. Within that stretch it comes nearest at 3.92 eV, where ε is 1.8 + 11i along a, 0.44 + 13i along b and −3.7 + 9.9i along c."]}, "run_times": {"this_property": ["r²SCAN single point with independent-particle optics (11 atoms, 384 k-points, 192-point k-mesh for the optics, 143 bands, k·p interpolation between the k-points): 2.2 min on 4 vCPUs (AMD EPYC)."]}}